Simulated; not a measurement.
{"material": "amorphous B₆₀N₃₃H₇ at 2.142 g/cm³", "family": "covalent amorphous films", "design": {"base": "B", "second": "H", "second_percent": 7, "third": "N", "third_percent": 33, "fourth": null, "fourth_percent": 0, "packing": 69}, "nominal_atomic_percent": {"B": 60.0, "H": 7.0, "N": 33.0}, "method": "One cell of this glass, which learned potentials quenched from the melt and DFT then relaxed. One cell's values scatter about the glass's. Springs hindered gas molecules from forming while it was hot, and where there is Si they also hinder any O from bonding to C or H. The density is an input. So fast a quench leaves far more dangling bonds than a real film has, and the composition may really crystallise or unmix. VASP then calculated the cells in r²SCAN+rVV10 at one k-point, without spin. A cell counts as relaxed if no force is over 0.15 eV/Å. A learned potential proposes how the ions follow a strain or a field, and directions in which it slides are pinned. That can leave one cell's modulus a fifth too high. The moduli are Voigt's averages, an upper bound. Neighbours are counted within 0.4 Å of the sum of their covalent radii but not across four-membered rings, and their means are over the atoms other than hydrogen. The mean bond length averages each kind of bond's median, and leaves out bonds to hydrogen. The formation energy is from the elements' crystals and molecules, whose runs had their own cutoff and k-meshes, with no correction. The electrons' responses are plain r²SCAN's. The spectrum is of independent electrons on a finer mesh, with the empty bands raised by HSE06's shift. The index is at 633 nm, from ε∞ in a finite field, with that spectrum's dispersion. A defect's absorption can pull a cell's index below √ε∞.", "check_against_measurements": {"summary": "Against measurements on deposited films, at their measured densities, this method's mean error, and its root-mean-square error in a change, were: Young's modulus 15% high and 31% (9 cases, and 4 with no value); index 31% high and 76% (10 cases, and 7 with no value); dielectric constant κ 4% low and 23% (13 cases, and 1 with no value). Over amorphous materials of all sorts, they were 1% high and 2% for 50 bond lengths, and 1% high and 13% for 53 coordination numbers. The index did no better than predicting no change. No formation energy or thermal conductivity was compared.", "properties": {"Young's modulus": {"bar": "missed, with an error in a change of 31%, against a bar of 22% and 143% for predicting no change", "least_change_taken_as_resolved": "37%"}, "dielectric constant κ": {"bar": "missed, with an error in a change of 23%, against a bar of 15% and 40% for predicting no change", "least_change_taken_as_resolved": "27%"}, "mean bond length": {"bar": "missed, with an error in a change of 2.7% among films, against a bar of 2% and 22% for predicting no change", "least_change_taken_as_resolved": "4%"}, "mean coordination number": {"bar": "missed, with an error in a change of 13% (15% among films), against a bar of 10% and 69% for predicting no change", "least_change_taken_as_resolved": "17%"}}, "failed": {"refractive index": "an error in a change of 76%, against a bar of 3.5% and 18% for predicting no change"}}, "atoms_in_the_cell": {"B": 64, "H": 7, "N": 35}, "density_g_per_cm3": 2.142, "youngs_modulus_gpa": 200.291, "mean_coordination": 3.899, "mean_bond_length_angstrom": 1.596, "formation_energy_ev_per_atom": -0.558, "pressure_gpa": 1.282, "static_dielectric_constant": 7.091, "refractive_index": 2.437, "bulk_modulus_gpa": 119.134, "shear_modulus_gpa": 82.1, "electronic_dielectric_constant": 5.131, "hse06_gap_between_levels_at_gamma_ev": 2.129, "failures": [], "structure_from_the_learned_potential": {"cubic_cell_side_angstrom": 9.732, "positions_angstrom": {"B": [[1.319, 4.688, 3.098], [1.464, 5.621, 1.549], [9.598, 7.649, 4.045], [3.606, 6.418, 3.237], [7.333, 1.297, 4.674], [6.518, 7.619, 0.479], [2.794, 1.12, 1.053], [1.127, 9.107, 1.031], [2.888, 5.357, 8.097], [2.908, 4.894, 3.712], [6.043, 3.209, 5.512], [6.174, 0.261, 2.879], [5.064, 2.808, 2.059], [9.317, 5.329, 8.688], [9.201, 3.525, 1.197], [0.182, 4.995, 0.544], [7.032, 4.717, 7.291], [3.156, 2.513, 2.094], [5.283, 1.653, 3.447], [3.408, 9.442, 1.87], [2.697, 4.154, 2.116], [6.256, 0.393, 1.158], [8.038, 5.967, 3.078], [5.075, 5.437, 5.796], [3.722, 3.267, 9.115], [0.68, 0.964, 8.965], [2.581, 7.029, 1.818], [5.626, 6.687, 7.854], [5.747, 1.995, 0.63], [2.9, 1.4, 5.389], [8.818, 7.476, 1.54], [6.001, 6.682, 4.658], [4.515, 9.725, 3.395], [7.745, 3.014, 2.368], [3.655, 9.398, 4.947], [9.466, 8.657, 6.336], [6.594, 4.616, 2.913], [8.347, 4.461, 2.397], [3.093, 1.071, 3.044], [6.198, 9.57, 8.556], [1.816, 6.281, 3.277], [6.169, 8.399, 6.518], [3.533, 3.864, 4.878], [1.839, 7.769, 5.36], [5.072, 9.047, 1.895], [1.063, 3.898, 1.615], [7.326, 6.0, 9.392], [8.475, 9.453, 7.472], [4.039, 2.315, 0.698], [0.827, 4.686, 6.936], [2.883, 3.211, 6.881], [1.345, 6.995, 7.411], [4.234, 6.607, 1.666], [4.556, 0.608, 0.393], [4.147, 6.74, 4.777], [8.528, 9.318, 0.052], [7.599, 8.72, 4.612], [8.496, 3.039, 6.081], [6.543, 1.835, 2.128], [3.687, 7.547, 6.904], [3.342, 5.406, 0.843], [4.107, 1.085, 7.569], [4.188, 5.052, 2.341], [0.036, 3.491, 2.967]], "H": [[0.183, 2.487, 3.574], [9.346, 1.333, 5.148], [1.068, 1.747, 8.157], [0.753, 3.027, 5.888], [5.977, 7.316, 2.431], [6.308, 2.462, 9.424], [8.813, 2.631, 0.516]], "N": [[3.729, 0.6, 6.259], [6.992, 9.281, 7.363], [2.487, 0.568, 4.317], [7.316, 0.098, 3.813], [4.902, 4.09, 5.337], [6.087, 2.038, 4.697], [9.084, 0.33, 8.697], [2.285, 8.461, 1.629], [3.321, 7.836, 5.483], [7.198, 3.63, 6.354], [8.466, 1.759, 5.41], [5.432, 7.599, 1.611], [2.735, 6.794, 7.757], [4.859, 0.343, 8.659], [6.774, 5.832, 3.751], [3.464, 4.716, 9.236], [0.061, 3.632, 6.327], [5.014, 7.827, 7.21], [5.371, 4.208, 2.387], [2.253, 4.478, 7.14], [8.953, 8.444, 5.028], [1.076, 8.149, 6.552], [1.205, 7.258, 4.208], [6.109, 6.7, 9.129], [2.753, 2.805, 5.502], [7.884, 5.057, 8.456], [1.465, 0.659, 0.414], [0.34, 5.924, 7.582], [6.972, 9.197, 0.131], [9.448, 8.649, 0.948], [8.821, 7.17, 2.922], [7.774, 6.791, 0.791], [6.533, 7.897, 5.214], [5.87, 5.55, 7.013], [3.642, 2.508, 7.866]]}}, "structure_relaxed_by_dft": {"cubic_cell_side_angstrom": 9.732, "positions_angstrom": {"B": [[1.39, 4.759, 3.181], [1.519, 5.603, 1.578], [9.593, 7.624, 4.028], [3.65, 6.493, 3.175], [7.354, 1.291, 4.658], [6.527, 7.622, 0.455], [2.787, 1.155, 1.03], [1.088, 9.146, 1.04], [2.851, 5.37, 8.13], [2.982, 4.969, 3.699], [6.07, 3.197, 5.529], [6.181, 0.274, 2.84], [5.119, 2.853, 1.972], [9.279, 5.281, 8.781], [9.298, 3.531, 1.391], [0.199, 4.936, 0.613], [7.056, 4.645, 7.361], [3.205, 2.573, 2.067], [5.339, 1.717, 3.388], [3.379, 9.477, 1.795], [2.733, 4.241, 2.101], [6.218, 0.392, 1.085], [8.045, 5.916, 3.111], [5.266, 5.396, 5.798], [3.721, 3.273, 9.098], [0.659, 0.937, 8.925], [2.61, 7.069, 1.75], [5.641, 6.654, 7.878], [5.744, 1.983, 0.546], [2.814, 1.474, 5.376], [8.813, 7.479, 1.54], [5.953, 6.687, 4.654], [4.53, 0.069, 3.346], [7.844, 2.852, 2.054], [3.692, 9.713, 4.846], [9.408, 8.582, 6.324], [6.614, 4.714, 2.883], [8.316, 4.347, 2.498], [3.061, 1.115, 2.967], [6.165, 9.546, 8.507], [1.855, 6.363, 3.248], [6.095, 8.384, 6.494], [3.562, 3.936, 4.858], [1.801, 7.688, 5.408], [5.064, 9.066, 1.882], [1.133, 3.879, 1.738], [7.318, 5.957, 9.435], [8.432, 9.442, 7.423], [4.053, 2.341, 0.648], [0.822, 4.668, 6.972], [2.906, 3.262, 6.853], [1.3, 6.984, 7.538], [4.263, 6.644, 1.613], [4.548, 0.63, 0.341], [4.11, 6.862, 4.716], [8.493, 9.317, 0.028], [7.556, 8.698, 4.595], [8.509, 2.975, 6.142], [6.536, 1.814, 2.036], [3.633, 7.467, 7.01], [3.368, 5.434, 0.803], [4.083, 1.108, 7.543], [4.247, 5.097, 2.296], [0.124, 3.591, 3.126]], "H": [[0.242, 2.548, 3.679], [9.357, 1.27, 5.198], [1.064, 1.683, 8.088], [0.764, 2.999, 5.942], [5.995, 7.331, 2.413], [6.318, 2.437, 9.33], [8.772, 2.401, 1.082]], "N": [[3.663, 0.61, 6.223], [6.952, 9.254, 7.319], [2.449, 0.639, 4.272], [7.31, 0.094, 3.799], [4.93, 4.102, 5.357], [6.134, 2.089, 4.64], [9.057, 0.298, 8.655], [2.269, 8.484, 1.57], [3.226, 7.513, 5.609], [7.212, 3.57, 6.407], [8.475, 1.701, 5.452], [5.46, 7.625, 1.593], [2.676, 6.819, 7.931], [4.83, 0.342, 8.6], [6.756, 5.868, 3.764], [3.462, 4.717, 9.223], [0.063, 3.578, 6.41], [4.984, 7.767, 7.231], [5.433, 4.249, 2.332], [2.271, 4.529, 7.105], [8.891, 8.368, 5.018], [0.996, 8.046, 6.583], [1.21, 7.308, 4.183], [6.1, 6.657, 9.153], [2.77, 2.87, 5.474], [7.87, 4.948, 8.552], [1.417, 0.717, 0.418], [0.316, 5.863, 7.692], [6.942, 9.18, 0.081], [9.409, 8.685, 0.97], [8.871, 7.074, 2.893], [7.795, 6.801, 0.769], [6.437, 7.919, 5.171], [5.952, 5.538, 7.038], [3.628, 2.521, 7.839]]}}, "run_times": ["melt and quenches on learned NEPs in LAMMPS, and an anneal on PET-MAD-S 1.6, 6 runs (106 atoms): 5,815 to 6,552 s each on 4 vCPUs (AMD EPYC).", "r²SCAN+rVV10 relaxation in VASP, 5 runs (106 atoms): 503 to 1,187 s each on 16 vCPUs (AMD EPYC).", "r²SCAN response to a field in VASP, 3 runs (106 atoms): 731 to 1,023 s each on 16 vCPUs (AMD EPYC).", "r²SCAN+rVV10 force constants in VASP, 3 runs (106 atoms): 444 to 1,522 s each on 16 vCPUs (AMD EPYC, Intel Xeon).", "r²SCAN+rVV10 elastic constants in VASP, 5 runs (106 atoms): 809 to 1,852 s each on 16 vCPUs (AMD EPYC).", "HSE06 levels in VASP, 3 runs (106 atoms): 63 to 101 s each on 16 vCPUs (AMD EPYC).", "r²SCAN optical spectrum in VASP, 3 runs (106 atoms): 161 to 199 s each on 16 vCPUs (AMD EPYC, Intel Xeon)."]}